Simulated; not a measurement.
{"formula": "Ca2PtAlO6", "space_group": "P2_1/c", "property": "orbital make-up of the electronic states", "method": {"name": "r²SCAN, with Löwdin's projections of the states", "program": "our DFT code", "known_error": "In our tests on 61 crystals, our DFT code and VASP agreed within 0.05 eV on a centre and 1 point on a share nine times in ten, but another choice of orbitals often changes a share by 10 to 60% of itself, and typically moves a centre by 0.1 eV, or by 0.3 for an early metal's d and 0.7 for a metal's p."}, "notes": ["Our DFT code projects the states on free atoms' orbitals, made orthogonal by Löwdin's method, and our own script averages over energy, so counts and shares are approximate.", "A shell's centre is the mean energy of the middle 80% of its filled states, over all its element's atoms, and its marks are the means around their 10% and 90% points. Its count includes its share of the bonds, so a formally empty shell has one too.", "What a shell has below the lowest energy that is counted, as in the 2s bands of N, O and F, is left out, so its count can be short.", "Energies are from the Fermi level, and states are counted down to −12 eV. A shell may have gaps between its marks, so its centre is a mean and needn't be a level. Weight in a distant band can pull a mark far out, and the centre too.", "Densities of states are of both spins, and are converged to about 5%, except beside narrow peaks and in dips. Those at the Fermi level are averaged over about 0.1 eV, so beside a steep edge they take in its tail.", "The rest of the states lies in shells that aren't named, such as most elements' outer s, or in no orbital, as between the atoms. Most metals' empty p shells aren't projected on, so their neighbours' counts and shares take in part of that weight.", "The empty d shell of Ca is projected on for the shares, and not for the counts.", "The d shell of Ca is wide enough to take in part of the neighbours' states, so its weight at the Fermi level can be too high.", "These states are calculated without spin–orbit coupling, which would split Pt 5d."], "values": {"filled_shells": {"Pt 5d": {"electrons_per_atom": 7.4, "centre_eV": -4.49, "lower_mark_eV": -6.8, "upper_mark_eV": -0.4}, "Al 3p": {"electrons_per_atom": 0.6, "centre_eV": -4.78, "lower_mark_eV": -6.7, "upper_mark_eV": -1.8}, "O 2p": {"electrons_per_atom": 5.1, "centre_eV": -2.92, "lower_mark_eV": -6.2, "upper_mark_eV": -0.8}}, "states_at_the_fermi_level_per_eV_per_atom": 0.43, "mean_states_per_eV_per_atom_in_ranges_from_the_fermi_level": {"−1.5 to 0 eV": 0.65, "−0.3 to 0 eV": 0.7, "0 to 0.3 eV": 0.32, "0 to 1.5 eV": 0.067}, "shares_at_the_fermi_level_percent": {"O 2p": 64, "Pt 5d": 31, "Ca 3d": 2, "the rest": 2}, "states_at_the_fermi_level_per_eV_per_atom_of_its_element": {"Ca 3d": 0.049, "Pt 5d": 1.34, "Al 3p": 0.01, "O 2p": 0.46}}, "structure": {"cell": {"a": 5.312, "b": 5.4, "c": 9.214, "beta": 125.18}, "sites": [["Ca", "4e", 0.2396, 0.0474, 0.75], ["Pt", "2a", 0, 0, 0], ["Al", "2d", 0.5, 0, 0.5], ["O", "4e", 0.1688, 0.201, 0.4588], ["O", "4e", 0.2574, 0.7126, 0.4569], ["O", "4e", 0.3373, 0.0188, 0.2561]], "relaxed_in": "r²SCAN", "starting_structure": "a calculated one from the Alexandria database"}, "ground_state": {"method": "r²SCAN", "program": "our DFT code", "energy_above_hull_meV_per_atom": 42, "magnetic_order": "none"}, "notes_on_the_results": {"notes": ["Within 1.5 eV of the Fermi level the density of states, per eV and atom and averaged over about 0.1 eV, is highest (1.20) at −1.20 eV. It stays above half of that from −2.88 to −1.07 eV, which reaches beyond those 1.5 eV. Within 1.5 eV of the Fermi level it is lowest (0.000) at the upper end of that range."]}, "run_times": {"this_property": ["Our DFT code, r²SCAN single point with density of states, 2 runs (20 atoms, 245 k-points, 1,404-point k-mesh for the density of states): 53 to 60 s each on 16 vCPUs (AMD EPYC).", "Of these, the runs added for the analysis of the shells (methods run: r²SCAN) used 14 vCPU-minutes.", "Of these, the runs added for the analysis of the Fermi level (methods run: r²SCAN) used 16 vCPU-minutes.", "A calculation may also rest on runs that weren't added for it."]}}